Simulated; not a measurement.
{"formula": "Ba3Co10O17", "space_group": "R-3m", "property": "a calculation that gave no result", "of": {"calculation": "the phonons' Boltzmann equation", "settings": {"functional": "r2SCAN+U", "temperature": 300, "grain": 100}}, "method": {"name": "the phonons' Boltzmann equation, for the crystal as relaxed in r²SCAN+U (U = 2.3 eV on Co)", "program": "dft"}, "notes": ["Those differ slightly, which adds to the error of any difference between the runs, and can by itself fail a check.", "The remaining notes are on the crystal's structure and ground state.", "r²SCAN+U can choose the wrong magnetic order, or give one to a crystal that really has none."], "caution": "The crystal's structure or ground state is in some doubt; see the notes after the results.", "structure": {"cell": {"a": 5.683, "c": 35.786}, "sites": [["Ba", "3a", 0, 0, 0], ["Ba", "6c", 0, 0, 0.3995], ["Co", "3b", 0, 0, 0.5], ["Co", "6c", 0, 0, 0.0878], ["Co", "6c", 0, 0, 0.2317], ["Co", "6c", 0, 0, 0.3045], ["Co", "9d", 0.5, 0, 0.5], ["O", "6c", 0, 0, 0.1404], ["O", "9e", 0.5, 0, 0], ["O", "18h", 0.153, 0.847, 0.1971], ["O", "18h", 0.1518, 0.8482, 0.7347]], "relaxed_in": "r²SCAN+U (U = 2.3 eV on Co)", "starting_structure": "a measured one from the Crystallography Open Database"}, "ground_state": {"method": "r²SCAN+U", "program": "dft", "energy_above_hull_meV_per_atom": 43, "magnetic_order": "ferromagnetic", "kind_of_order_is_decided_in_this_method": false}, "notes_on_the_results": {"notes": ["The conductivity isn't settled, since in 2 of the first 2 pairs of displaced supercells the electrons settled with other magnetic moments than the crystal's at rest. The supercells have other k-points and another smearing than the ground state, which can change a metal's moments too.", "The remaining notes are on the crystal's structure and ground state.", "The magnetic order is undecided, since a search that included doubled cells couldn't be completed, and an order in one may lie lower.", "The ground state's Fermi level lies about 1.5 eV below a gap of about 0.3 eV, with 3 holes between them for every 30 atoms.", "The crystal comes out as a metal with its U, which suits insulators: a U favours moments, and an order of charges or orbitals that would open a gap can be missed."]}, "run_times": {"this_calculation": ["Drawing of randomly displaced supercells: 2 s on 4 vCPUs (Intel Xeon).", "r²SCAN+U single point (150 atoms, 10 k-points, spin-polarised): 25 min on 16 vCPUs (AMD EPYC).", "r²SCAN+U single point, with its SCF unconverged, 2 runs (spin-polarised): 47 min (90 atoms, 18 k-points) and 2.0 h (150 atoms, 10 k-points) on 16 vCPUs (AMD EPYC).", "r²SCAN+U single point, 2 runs (spin-polarised): 86 min (90 atoms, 18 k-points) and 2.8 h (150 atoms, 10 k-points) on 32 vCPUs.", "r²SCAN+U single point (90 atoms, 18 k-points, spin-polarised): 14 min on 16 vCPUs (AMD EPYC).", "Together these used 188 vCPU-hours."]}}